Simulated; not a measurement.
{"formula": "Rb3CeY2Te6", "space_group": "C2/m", "property": "effective masses", "method": {"name": "r²SCAN+rVV10 without spin–orbit coupling or phonons, as the bare bands' conductivity masses, averaged over each edge's carriers at 300 K", "program": "The DFT code and BoltzTraP2 26.3.1"}, "notes": ["A carrier's mass is the harmonic mean over directions.", "The distance to the next band is the least at one k-point, among the states within 0.1 eV of the edge.", "A density-of-states mass is that of one band with both spins which would hold as many carriers.", "Spin–orbit coupling on its heavy atoms can change the masses markedly.", "The moments are held in their order, which a real crystal may have lost at 300 K. Another order, even of nearly the same energy, can halve or double a heavy mass.", "Values are capped at 50 mₑ. A heavier mass is only rough, and the interpolation's noise can make it far too light.", "Coordinates of k are in the reciprocal axes of the conventional cell.", "The remaining notes are on the crystal's structure and ground state.", "r²SCAN leaves the 4f electron of trivalent Ce at the Fermi level, which can make an insulator a metal. A partly filled 4f shell has several states in r²SCAN, and a calculation can end in one that is up to 0.1 eV per atom above the lowest.", "r²SCAN+rVV10 can choose the wrong magnetic order, or give one to a crystal that really has none."], "caution": "Some of these results are doubtful; see the notes after them.", "values": {"electron_mass_mₑ": 10, "electron_masses_by_direction_mₑ": {"along a": 7.5, "along b": 7.8, "normal to the ab plane": 30}, "electron_density_of_states_mass_mₑ": 12, "effective_density_of_conduction_states_at_300_K_per_cm3": 1e+21, "conduction_bottom_at": "near k = (0.53, 0.41, −0.44)", "distance_to_the_next_conduction_band_of_its_spin_eV": 0.0, "distance_to_the_conduction_bottom_of_the_other_spin_eV": 0.06, "hole_mass_mₑ": "over 50", "hole_masses_by_direction_mₑ": {"at 9° from a": "over 50", "along b": "over 50", "at 9° from the normal to the ab plane": "over 50"}, "hole_density_of_states_mass_mₑ": 19, "effective_density_of_valence_states_at_300_K_per_cm3": 2e+21, "valence_top_at": "zone-boundary point k = (0, 1, 0)", "distance_to_the_next_valence_band_of_its_spin_eV": 0.72, "distance_to_the_valence_top_of_the_other_spin_eV": 0.68}, "structure": {"cell": {"a": 7.88, "b": 13.65, "c": 8.83, "beta": 107.32}, "sites": [["Rb", "2a", 0, 0, 0], ["Rb", "4g", 0, 0.3362, 0], ["Ce", "2d", 0, 0.5, 0.5], ["Y", "4h", 0, 0.167, 0.5], ["Te", "4i", 0.2255, 0, 0.7031], ["Te", "8j", 0.2393, 0.329, 0.7044]], "relaxed_in": "r²SCAN+rVV10", "starting_structure": "a calculated one from the Alexandria database"}, "ground_state": {"method": "r²SCAN+rVV10", "program": "dft", "energy_above_hull_meV_per_atom": 2, "magnetic_order": "ferromagnetic", "kind_of_order_is_decided_in_this_method": false}, "notes_on_the_results": {"notes": ["The conduction band comes within 0.02 eV of its bottom at the zone-boundary point k = (0, 1, 0) too.", "Holes, whose edge lies at the zone-boundary point k = (0, 1, 0): 3000 mₑ at 9° from a, 3100 along b and 8700 at 9° from the normal to the ab plane, with a harmonic mean of 3900. Their density-of-states mass, that of one band with both spins which would hold as many carriers as all their valleys do, is 18.5 mₑ. At the edge's own wavevector, the next band of its spin lies 1.23 eV lower. Among the states within 0.1 eV of the edge, that vertical distance falls to about 0.72 eV. The other spin's edge lies about 0.68 eV lower.", "HSE06 puts the conduction bottom at zone-boundary point k = (0, 1, 0), so the electrons' masses may differ from these.", "HSE06 puts the valence top at Γ, so the holes' masses may differ from these.", "The gap of these bands, 1.04 eV, is well under HSE06's, 2.07, so their edges may be other states than the real ones, or have other shapes.", "The conduction band may be cerium's 4f, which r²SCAN misplaces.", "The remaining notes are on the crystal's structure and ground state.", "The magnetic order is undecided, since the lowest states are too close to rank with confidence.", "The magnetic order is in doubt, since the runs that ranked the orders may have filled the orbitals differently.", "Beside the open 4f shell of trivalent Ce, the gap in r²SCAN+rVV10 usually opens at the 4f levels, and one of this size was typically a third of HSE06's in our tests."], "on_the_method": {"known_error": "We have no test on magnets or on bands as narrow as its electrons' and holes', whose masses depend strongly on the functional, and whose real carriers often hop as small polarons."}}, "run_times": {"this_property": ["r²SCAN+rVV10 single point with band energies, 7 runs (12 atoms, 100 k-points, spin-polarised): from 35 s (bands at 39 k-points) to 4.8 min (bands at 320 k-points) on 16 vCPUs, summing to 13 min.", "BoltzTraP2, band interpolation and Boltzmann transport (12 atoms, 10 bands, 800 irreducible k-points): 16 s on 4 vCPUs (AMD EPYC).", "Together these used 3.4 vCPU-hours."]}}